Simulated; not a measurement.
{"subject": "A step of wet etching: the Si–Br bond of Si(SiH₃)₃–Br, attacked in water by HF, with 2 further water molecules", "context": "The cluster is a free molecule that stands for one site of silicon after a halogen's etch, with no lattice to hold it. The etchant is met in dilute HF. Clusters and etchants are crossed systematically, so this needn't be a workable etch, and one step's rate isn't a film's etch rate.", "cluster_smiles": "[SiH3][Si:1]([SiH3])([SiH3])[Br:2]", "etchant_smiles": "[FH:3]", "numbered_atoms": "1 is the centre, 2 leaves it, and 3 or an atom like it attacks. Protons on N, O, S and halogens are free to move, so the names are of the starting forms.", "total_charge": 0, "method": {"search": "A learned potential (OrbMol-v2), with a correction for the solvent that we fitted to DFT, searched at random for the complexes, intermediates and saddles, with protons passing directly or by way of the other molecules. It kept only paths on which the named etchant breaks the named bond, though a water may bind the centre too, and which leave the cluster's other bonds whole. So an attack by another of the molecules, on another bond or on a capping group may be faster. Most of that search ran on a quicker network that we taught to copy the potential, which then refined the lowest. All structures are closed shells, so no path by way of radicals, or of the solid's own electrons and holes, was searched.", "structures_and_vibrations": "B3LYP-D4 in PySCF, in a C-PCM continuum of water with SMD's radii (but at least 2 Å for metals), then converged the lowest candidates, followed each saddle downhill to both its ends by relaxations in short steps, and gave the vibrations, by differences of its forces. Its basis is def2-SVP on H to F, and def2-TZVP on heavier atoms without the main groups' f functions, with diffuse functions on N, chalcogens and halogens. Every structure, vibration and energy here is from DFT or beyond. ", "energies": "Final energies are single points by PySCF, in the def2-TZVPD basis with density fitting, in SMD's continuum of water at 25 °C, with SMD18's radii for Br and I and at least 2 Å for each metal. Elements past Kr have def2's scalar-relativistic core potentials, and there is no other relativity, no spin–orbit coupling and no counterpoise correction. The second continuum is C-PCM, with 1.2 times the van der Waals radii (1.32 Å for H, and at least 2.4 Å for metals) and no surface tensions. The values in a vacuum are on the same structures. There most ions with two or more negative charges don't bind their last electrons, which only the basis holds in. CCSD(T) is a composite estimate of its basis limit in a vacuum, with ωB97M-V's solvation energy added: Hartree–Fock in quadruple zeta, MP2's correlation extrapolated from triple and quadruple zeta (both by PySCF), and Psi4's DLPNO-CCSD(T) less its local MP2 in triple zeta, with its normal cut-offs, but for a tight one on pairs and looser ones on triples. The bases are jun-cc-pV(n+d)Z for H, B to F and Al to Cl, cc-pwCVnZ for the d block, and aug-cc-pwCVnZ less its highest diffuse shell for the heavier p block, with core potentials from Cu on. The d block's outer cores and the heavier p block's d shells are correlated, and other cores are frozen. On 14 small reactions of ours, the local approximation was 0.014 eV (0.6% of their mean size) from canonical CCSD(T) on average, and at most 0.04 eV (3%), and bound every complex a little too weakly.", "charges_and_bond_orders": "Charges, Wiberg's bond orders (both in intrinsic atomic orbitals) and frontier levels are ωB97M-V's in SMD. Atoms are numbered by their lines in that point's own structure, and angles are in degrees.", "free_energies": "A free energy adds to each method's energy the zero-point and thermal terms of a rigid rotor and harmonic oscillator, with Grimme's free-rotor entropy for soft modes, at 1 mol/L. Each state is the lowest arrangement that was found for it, with no symmetry number or entropy of conformers, so values are for one bond. Changes of conformer and of hydrogen bonds, the moves of protons away from an intermediate's centre or within the reactants' and products' complexes, and a metal's uptake of water are all taken to be fast.", "barriers_and_rates": "The barrier is the largest rise in free energy along the path, from the separate reactants, their complex, or any intermediate that is reached before that rise's top. B3LYP-D4, with estimated thermal terms, judges which minima off the path are so reached. But where such a minimum seemed deep enough to raise the barrier, and its way in lay within about 30 kJ/mol of that top, ωB97M-V at 25 °C settles it for all methods. Every method's barrier is along the path that is lowest by ωB97M-V, which needn't be its own lowest. Rates are Eyring's, with no tunnelling or recrossing. The continuum is that of pure water at 25 °C at every temperature, which is a rough stand-in for a hot or concentrated bath, and its own entropy is counted in the energy. Bringing molecules together costs a gas's entropy here, so a barrier from the separate reactants probably grows too fast with temperature, by roughly 15 kJ/mol in 100 K, and these rates give no reliable activation energy."}, "known_errors": "These calculations missed their check against measurements, in every method. On 31 measured rates of molecules in water, ωB97M-V's barriers are 13 kJ/mol (17%) off on average, which is over a hundredfold in rate. It orders 49 of 53 clearly different pairs of molecules' rates rightly, but its differences are about as far off as the measured ones are large. Against 19 etch rates of Si, Ge and their compounds, each taken as one site's barrier, it's 27 kJ/mol (30%) off, and orders only 16 of 21 clear pairs rightly, so it doesn't predict selectivities. Its 22 activation energies are 30 kJ/mol (51%) too low on average. No molecule tested an oxidation, fluoride's attack on Si, or any bond of Si or Ge but Si–O, and nothing tested HfO₂, ZrO₂, a low-k film or any III–V compound but AlN. In our own tests, three new searches in place of the one, with an earlier and less thorough way of following them up, moved 102 barriers by 4 kJ/mol (6%) on average, 13 of them by over 10, and by at most 26. Converging and vibrating the structures again in a triple-zeta basis on every atom moved 21 smaller cases' barriers by 1.2 kJ/mol (1.4%) on average, and by at most 4. The forces leave out the grid's response. Adding it, on a finer grid, moved 34 structures' free energies by 0.3 kJ/mol on average (0.4% of a typical barrier), and by at most 3.", "separate_reactants": {"about": "The zero of every level is the cluster alone at 1 mol/L, and the etchant together with its waters at 1 mol/L, each in the continuum.", "cluster": {"centre": "Si2", "centre's_charge": 0.14, "centre's_neighbours": [{"atoms": "Si2–Br5", "group": "Br, which leaves", "length_ang": 2.303, "bond_order": 0.86, "charge": -0.32, "hydrogen_bonds_accepted": 0}, {"atoms": "Si2–Si1", "group": "SiH₃", "length_ang": 2.346, "bond_order": 0.97, "charge": 0.42, "angle_from_the_leaving_atom": 106}, {"atoms": "Si2–Si3", "group": "SiH₃", "length_ang": 2.346, "bond_order": 0.97, "charge": 0.42, "angle_from_the_leaving_atom": 106}, {"atoms": "Si2–Si4", "group": "SiH₃", "length_ang": 2.346, "bond_order": 0.97, "charge": 0.42, "angle_from_the_leaving_atom": 106}], "highest_filled_eV": -9.547, "lowest_empty_eV": 0.407}, "etchant_with_its_waters": {"molecules": "HF + 2 H₂O", "highest_filled_eV": -11.916}}, "mechanism": "associative: the centre takes a new group, and the bond breaks afterwards", "lowest_path_found": [{"point": "the reactants' complex", "molecules": "Si₄H₉Br + HF + 2 H₂O", "free_energy_at_25_C_kJ_per_mol": {"ωB97M-V": 27.2, "PBE0-D3(BJ)": 31.3, "r²SCAN-D4": 30.0, "LC-ωPBE-D3(BJ)": 30.1, "ωB97M-V in C-PCM": 32.0}, "energy_without_thermal_terms_by_ωB97M-V_kJ_per_mol": -23.0, "centre": "Si2", "centre's_charge": 0.15, "centre's_neighbours": [{"atoms": "Si2–Br5", "group": "Br, which leaves", "length_ang": 2.341, "bond_order": 0.8, "charge": -0.36, "hydrogen_bonds_accepted": 0}, {"atoms": "Si2–Si1", "group": "SiH₃", "length_ang": 2.346, "bond_order": 0.98, "charge": 0.43, "angle_from_the_leaving_atom": 101}, {"atoms": "Si2–Si3", "group": "SiH₃", "length_ang": 2.346, "bond_order": 0.98, "charge": 0.43, "angle_from_the_leaving_atom": 100}, {"atoms": "Si2–Si4", "group": "SiH₃", "length_ang": 2.351, "bond_order": 0.97, "charge": 0.43, "angle_from_the_leaving_atom": 105}]}, {"point": "saddle 1", "what": "Between the two ends of its descents, Si2–F6 forms and H18 moves from F6 to O8.", "unstable_mode_per_cm": "198i", "that_mode_mostly_changes": ["Si2–F6", "F6–H18", "O8–H18"], "free_energy_at_25_C_kJ_per_mol": {"ωB97M-V": 31.6, "PBE0-D3(BJ)": 37.0, "r²SCAN-D4": 30.4, "LC-ωPBE-D3(BJ)": 35.8, "ωB97M-V in C-PCM": 41.8}, "energy_without_thermal_terms_by_ωB97M-V_kJ_per_mol": -20.5, "centre": "Si2", "centre's_charge": 0.22, "centre's_neighbours": [{"atoms": "Si2–Br5", "group": "Br, which leaves", "length_ang": 2.435, "bond_order": 0.66, "charge": -0.46, "hydrogen_bonds_accepted": 0}, {"atoms": "Si2–Si1", "group": "SiH₃", "length_ang": 2.341, "bond_order": 0.98, "charge": 0.42, "angle_from_the_leaving_atom": 94}, {"atoms": "Si2–Si3", "group": "SiH₃", "length_ang": 2.342, "bond_order": 0.97, "charge": 0.45, "angle_from_the_leaving_atom": 100}, {"atoms": "Si2–Si4", "group": "SiH₃", "length_ang": 2.341, "bond_order": 0.98, "charge": 0.42, "angle_from_the_leaving_atom": 94}, {"atoms": "Si2–F6", "group": "F", "length_ang": 2.285, "bond_order": 0.15, "charge": -0.59, "hydrogen_bonds_accepted": 1, "angle_from_the_leaving_atom": 178}], "other_changing_bonds": [{"atoms": "F6–H18", "length_ang": 1.167, "bond_order": 0.38}, {"atoms": "O8–H18", "length_ang": 1.179, "bond_order": 0.44}]}, {"point": "intermediate 1", "what": "an adduct", "molecules": "Si₄H₉BrF⁻ + H₃O⁺ + H₂O", "free_energy_at_25_C_kJ_per_mol": {"ωB97M-V": 12.4, "PBE0-D3(BJ)": 21.7, "r²SCAN-D4": 15.4, "LC-ωPBE-D3(BJ)": 20.9, "ωB97M-V in C-PCM": 24.6}, "energy_without_thermal_terms_by_ωB97M-V_kJ_per_mol": -50.0, "centre": "Si2", "centre's_charge": 0.42, "centre's_neighbours": [{"atoms": "Si2–Br5", "group": "Br, which leaves", "length_ang": 2.875, "bond_order": 0.27, "charge": -0.69, "hydrogen_bonds_accepted": 0}, {"atoms": "Si2–Si1", "group": "SiH₃", "length_ang": 2.341, "bond_order": 0.98, "charge": 0.39, "angle_from_the_leaving_atom": 80}, {"atoms": "Si2–Si3", "group": "SiH₃", "length_ang": 2.34, "bond_order": 0.98, "charge": 0.41, "angle_from_the_leaving_atom": 81}, {"atoms": "Si2–Si4", "group": "SiH₃", "length_ang": 2.341, "bond_order": 0.98, "charge": 0.39, "angle_from_the_leaving_atom": 80}, {"atoms": "Si2–F6", "group": "F", "length_ang": 1.753, "bond_order": 0.44, "charge": -0.59, "hydrogen_bonds_accepted": 1, "angle_from_the_leaving_atom": 180}]}, {"point": "saddle 2", "what": "Between the two ends of its descents, Si2–Br5 breaks and H20 moves from O7 to O8.", "unstable_mode_per_cm": "68i", "that_mode_mostly_changes": ["Si2–Br5"], "free_energy_at_25_C_kJ_per_mol": {"ωB97M-V": 43.7, "PBE0-D3(BJ)": 54.9, "r²SCAN-D4": 45.9, "LC-ωPBE-D3(BJ)": 54.4, "ωB97M-V in C-PCM": 58.8}, "energy_without_thermal_terms_by_ωB97M-V_kJ_per_mol": -19.8, "centre": "Si2", "centre's_charge": 0.48, "centre's_neighbours": [{"atoms": "Si2–Br5", "group": "Br, which leaves", "length_ang": 3.387, "bond_order": 0.09, "charge": -0.81, "hydrogen_bonds_accepted": 0}, {"atoms": "Si2–Si1", "group": "SiH₃", "length_ang": 2.36, "bond_order": 0.97, "charge": 0.39, "angle_from_the_leaving_atom": 105}, {"atoms": "Si2–Si3", "group": "SiH₃", "length_ang": 2.348, "bond_order": 0.97, "charge": 0.4, "angle_from_the_leaving_atom": 69}, {"atoms": "Si2–Si4", "group": "SiH₃", "length_ang": 2.349, "bond_order": 0.97, "charge": 0.39, "angle_from_the_leaving_atom": 69}, {"atoms": "Si2–F6", "group": "F", "length_ang": 1.704, "bond_order": 0.52, "charge": -0.59, "hydrogen_bonds_accepted": 1, "angle_from_the_leaving_atom": 148}], "other_changing_bonds": [{"atoms": "O7–H20", "length_ang": 1.105, "bond_order": 0.53}, {"atoms": "O8–H20", "length_ang": 1.353, "bond_order": 0.3}]}, {"point": "the products' complex", "molecules": "Si₄H₉F + Br⁻ + H₃O⁺ + H₂O", "free_energy_at_25_C_kJ_per_mol": {"ωB97M-V": -0.1, "PBE0-D3(BJ)": 8.2, "r²SCAN-D4": 1.6, "LC-ωPBE-D3(BJ)": 7.7, "ωB97M-V in C-PCM": 11.4}, "energy_without_thermal_terms_by_ωB97M-V_kJ_per_mol": -58.7, "centre": "Si2", "centre's_charge": 0.51, "centre's_neighbours": [{"atoms": "Si2–Br5", "group": "Br, which leaves", "length_ang": 3.147, "bond_order": 0.14, "charge": -0.65, "hydrogen_bonds_accepted": 1}, {"atoms": "Si2–Si1", "group": "SiH₃", "length_ang": 2.35, "bond_order": 0.97, "charge": 0.39}, {"atoms": "Si2–Si3", "group": "SiH₃", "length_ang": 2.351, "bond_order": 0.97, "charge": 0.39}, {"atoms": "Si2–Si4", "group": "SiH₃", "length_ang": 2.351, "bond_order": 0.97, "charge": 0.39}, {"atoms": "Si2–F6", "group": "F", "length_ang": 1.681, "bond_order": 0.53, "charge": -0.62, "hydrogen_bonds_accepted": 0}]}], "barrier": {"at_25_C_kJ_per_mol": {"ωB97M-V": 43.7, "PBE0-D3(BJ)": 54.9, "r²SCAN-D4": 45.9, "LC-ωPBE-D3(BJ)": 54.4, "ωB97M-V in C-PCM": 58.8}, "range_over_the_methods_kJ_per_mol": 15.1, "that_range_as_percent_of_ωB97M-V's_barrier": 35, "by_ωB97M-V_it_runs": "from the separate reactants to saddle 2", "its_parts_by_ωB97M-V_kJ_per_mol": {"energy_in_a_vacuum": 59.0, "the_continuum": -78.8, "zero_point_energy": 10.8, "thermal_enthalpy": -2.0, "minus_T_times_entropy": 54.8}, "the_same_rise_by_the_structures'_B3LYP-D4_kJ_per_mol": 63.6}, "rates": [{"celsius": 25, "barrier_by_ωB97M-V_kJ_per_mol": 43.7, "log10_of_the_rate_per_second_with_1_mol_per_L_of_etchant": {"ωB97M-V": 5.1, "PBE0-D3(BJ)": 3.2, "r²SCAN-D4": 4.8, "LC-ωPBE-D3(BJ)": 3.3, "ωB97M-V in C-PCM": 2.5}, "log10_of_the_dilute_rate_constant_from_the_separate_reactants_by_ωB97M-V_L_per_mol_s": 5.1}, {"celsius": 80, "barrier_by_ωB97M-V_kJ_per_mol": 53.9, "log10_of_the_rate_per_second_with_1_mol_per_L_of_etchant": {"ωB97M-V": 4.9, "PBE0-D3(BJ)": 3.2, "r²SCAN-D4": 4.6, "LC-ωPBE-D3(BJ)": 3.3, "ωB97M-V in C-PCM": 2.7}}], "net_reaction": {"about": "That bond's reaction with the neutral reagent, between separate molecules in the continuum with no explicit water, each at 1 mol/L but for water, which is pure. Against eight measured equilibria, ωB97M-V's net reactions are 28 kJ/mol (109%) too favourable for the four in which HF replaces a borate's OH, and 6 (47%) off on average for the rest. Against the NBS tables (Wagman et al., J. Phys. Chem. Ref. Data 11, Suppl. 2, 1982), ωB97M-V in SMD hydrates a lone HF 14 kJ/mol (43%) too weakly, and a water 4 kJ/mol (16%) too strongly, which by itself makes the side with HF too high.", "smiles": "F + [SiH3][Si]([SiH3])([SiH3])Br >> Br + F[Si]([SiH3])([SiH3])[SiH3]", "free_energy_at_25_C_kJ_per_mol": {"ωB97M-V": -4.9, "PBE0-D3(BJ)": 5.1, "r²SCAN-D4": -7.2, "LC-ωPBE-D3(BJ)": -0.6, "CCSD(T)": -0.7, "ωB97M-V in C-PCM": -8.6}, "energy_without_thermal_terms_by_ωB97M-V_kJ_per_mol": 3.7}, "starts_in_the_search": 11866, "series": ["Si–Br, with H or SiH₃ on the centre, in which what changes is the number of SiH₃ groups on the centre", "Si(SiH₃)₃–Br with each etchant"], "structures_ang": {"the separate cluster": ["Si 1.921 -0.595 1.038", "Si -0.146 0.277 0.353", "Si -1.798 -1.371 0.111", "Si 0.032 1.670 -1.526", "Br -0.856 1.632 2.076", "H 1.742 -1.371 2.292", "H 2.877 0.517 1.278", "H 2.455 -1.486 -0.024", "H -1.923 -2.139 1.376", "H -3.098 -0.729 -0.208", "H -1.415 -2.291 -0.992", "H 0.496 0.867 -2.688", "H -1.294 2.265 -1.833", "H 1.008 2.754 -1.251"], "the reactants' complex": ["Si 0.297 -2.681 -0.821", "Si -0.987 -0.718 -0.816", "Si -1.907 -0.041 1.234", "Si -0.169 1.012 -2.182", "Br -2.928 -1.469 -1.887", "F 1.568 -1.218 2.513", "O 1.423 0.249 0.535", "O 1.129 2.837 1.193", "H 0.269 -3.243 -2.197", "H -0.313 -3.668 0.108", "H 1.707 -2.443 -0.427", "H -0.920 0.585 2.144", "H -2.988 0.938 0.944", "H -2.506 -1.226 1.901", "H 1.242 0.747 -2.562", "H -0.240 2.309 -1.459", "H -0.989 1.109 -3.417", "H 1.525 -0.618 1.724", "H 2.234 0.180 0.006", "H 1.342 1.208 0.793", "H 0.745 2.938 2.079", "H 0.464 3.213 0.594"], "saddle 1": ["Si 0.614 1.367 -1.604", "Si 1.292 0.096 0.243", "Si 2.779 -1.679 -0.103", "Si -0.015 0.098 2.185", "Br 2.819 1.800 1.075", "F -0.090 -1.552 -0.530", "O -3.009 1.247 0.128", "O -2.366 -1.087 -0.860", "H -0.292 0.633 -2.524", "H -0.095 2.581 -1.116", "H 1.816 1.799 -2.364", "H 4.174 -1.307 0.250", "H 2.380 -2.843 0.731", "H 2.753 -2.090 -1.532", "H -1.170 -0.835 2.125", "H 0.847 -0.292 3.332", "H -0.525 1.472 2.431", "H -1.220 -1.318 -0.704", "H -3.211 1.197 1.077", "H -2.334 1.941 0.053", "H -2.557 -1.052 -1.812", "H -2.591 -0.175 -0.483"], "intermediate 1": ["Si -1.837 -0.200 1.297", "Si -0.726 0.186 -0.727", "Si -2.010 0.160 -2.684", "Si 1.121 1.623 -0.669", "Br -2.079 2.706 -0.434", "F 0.103 -1.349 -0.899", "O 1.765 -2.267 0.840", "O 2.195 -0.450 2.476", "H -1.531 -1.578 1.788", "H -1.388 0.746 2.351", "H -3.312 -0.103 1.150", "H -3.463 0.198 -2.382", "H -1.667 1.298 -3.574", "H -1.749 -1.096 -3.451", "H 1.198 2.365 0.615", "H 1.098 2.593 -1.793", "H 2.383 0.832 -0.795", "H 1.136 -1.942 0.128", "H 2.603 -2.513 0.406", "H 1.953 -1.467 1.525", "H 1.387 0.045 2.695", "H 2.819 0.213 2.136"], "saddle 2": ["Si 2.712 -1.857 -0.490", "Si 0.779 -0.589 -0.016", "Si 1.455 1.576 0.592", "Si -0.928 -1.293 -1.468", "Br 0.458 1.533 -2.636", "F 0.172 -1.156 1.472", "O -2.227 0.170 1.969", "O -2.358 1.909 0.239", "H 3.280 -1.409 -1.787", "H 2.382 -3.305 -0.587", "H 3.739 -1.676 0.570", "H 1.866 1.444 2.025", "H 2.661 1.997 -0.159", "H 0.407 2.620 0.539", "H -0.404 -1.671 -2.800", "H -1.457 -2.544 -0.839", "H -2.074 -0.362 -1.589", "H -1.392 -0.355 1.922", "H -2.966 -0.454 1.837", "H -2.254 0.934 1.171", "H -1.832 1.745 -0.567", "H -2.018 2.746 0.601"], "the products' complex": ["Si 1.340 1.241 0.711", "Si 1.437 -0.026 -1.266", "Si 0.856 1.147 -3.218", "Si 0.536 -2.192 -1.112", "Br -1.643 0.518 -0.910", "F 3.083 -0.308 -1.463", "O -2.255 -0.986 1.735", "O -1.718 0.449 3.692", "H 2.731 1.425 1.225", "H 0.770 2.593 0.486", "H 0.567 0.559 1.780", "H -0.148 0.415 -4.032", "H 0.341 2.508 -2.920", "H 2.079 1.308 -4.059", "H -0.420 -2.482 -2.210", "H 1.651 -3.179 -1.218", "H -0.136 -2.431 0.192", "H -2.419 1.100 3.865", "H -2.031 -0.498 0.868", "H -1.683 -1.776 1.779", "H -2.021 -0.357 2.567", "H -0.917 0.971 3.510"]}, "run_times": ["search by a learned potential (OrbMol-v2) plus a model of solvation, 4 runs (8 to 22 atoms): 19 to 1,462 s each on 16 vCPUs (AMD EPYC).", "convergence of saddles, with the descents to their ends, by B3LYP-D4 in C-PCM water, in PySCF, 2 runs (22 atoms): 557 to 790 s each on 8 vCPUs (AMD EPYC, Intel Xeon).", "relaxation of the lowest candidates by B3LYP-D4 in C-PCM water, in PySCF, 5 runs (14 to 22 atoms): 30 to 551 s each on 8 vCPUs (AMD EPYC, Intel Xeon).", "vibrations by B3LYP-D4 in C-PCM water, in PySCF, 7 runs (14 to 22 atoms): 146 to 736 s each on 16 vCPUs (AMD EPYC, Intel Xeon).", "relaxation of the lowest candidates by B3LYP-D4 in C-PCM water, in PySCF, 4 runs (2 to 14 atoms): 12 to 59 s each on 4 vCPUs (AMD EPYC).", "vibrations by B3LYP-D4 in C-PCM water, in PySCF, 3 runs (2 to 8 atoms): 7 to 36 s each on 4 vCPUs (AMD EPYC).", "search by a learned potential (OrbMol-v2) plus a model of solvation, 2 runs (2 atoms): 11 to 18 s each on 4 vCPUs (AMD EPYC).", "def2-TZVPD single points in PySCF, in four functionals in SMD water, and in ωB97M-V also in C-PCM and a vacuum, 10 runs (2 to 22 atoms): 11 to 619 s each on 4 vCPUs (AMD EPYC, Intel Xeon)."]}